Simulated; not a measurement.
{"formula": "ScCoB2", "space_group": "Pnma", "property": "plasma frequency and Fermi velocity", "method": {"name": "r²SCAN", "program": "The DFT code and BoltzTraP2 26.3.1", "known_error": "In our tests on 28 metals, its plasma frequencies missed the measured ones by 13% in the median and were mostly too high, most of all in the magnets Fe and FeSn, at 1.7 and 2.6 times the measured."}, "notes": ["BoltzTraP2 interpolated the bands from 1458 irreducible k-points. The sums over the Fermi surface are at 300 K, without spin–orbit coupling. The plasma frequency is Drude's, unscreened. All electrons are taken to have one mean free path λ, which isn't calculated. Correlations that make electrons heavier are left out.", "The remaining notes are on the crystal's structure and ground state.", "r²SCAN puts the magnetic metals Cr, Fe and Co too low in energy beside many of their compounds, so one that has been made can seem unstable, most of all where that element is among its competing phases."], "values": {"plasma_frequency_eV": 1.83, "rms_fermi_velocity_1e5_m_per_s": 2.42, "resistivity_times_mean_free_path_1e-16_ohm_m2": 38.1, "lowest_plasma_frequency_eV": 1.47, "highest_plasma_frequency_eV": 2.17, "resistivity_times_mean_free_path_along_best_axis_1e-16_ohm_m2": 29.9, "resistivity_times_mean_free_path_along_worst_axis_1e-16_ohm_m2": 48.8}, "structure": {"cell": {"a": 5.495, "b": 5.045, "c": 5.781}, "sites": [["Sc", "4c", 0.0032, 0.25, 0.1623], ["Co", "4c", 0.1807, 0.25, 0.6723], ["B", "8d", 0.1381, 0.5831, 0.4601]], "relaxed_in": "r²SCAN", "starting_structure": "a calculated one from the Alexandria database"}, "ground_state": {"method": "r²SCAN", "program": "dft", "energy_above_hull_meV_per_atom": 28, "magnetic_order": "none"}, "notes_on_the_results": {"notes": ["The plasma frequency is 2.17 eV along a, 1.79 along b and 1.47 along c, with a root mean square of 1.83. On their own k-mesh, these sums have 0.22 states per eV and atom at the Fermi level.", "The resistivity times λ is 29.9 × 10⁻¹⁶ Ω m² along a, 40.4 along b and 48.8 along c, with a harmonic mean of 38.1."]}, "run_times": {"this_property": ["r²SCAN single point with band energies, 8 runs (16 atoms, 300 k-points): from 10 s (bands at 96 k-points) to 20 s (bands at 729 k-points) on 16 vCPUs (AMD EPYC), summing to 2.0 min.", "BoltzTraP2, band interpolation and Boltzmann transport, 4 runs (16 atoms, 6 bands): from 2 s (96 irreducible k-points) to 11 s (1,458 irreducible k-points) on 4 vCPUs (Intel Xeon), summing to 18 s.", "Together these used 33 vCPU-minutes."]}}